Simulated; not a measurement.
{"formula": "Cu2HgGeTeSe3", "space_group": "Cm", "property": "Seebeck coefficient against doping and temperature", "of": {"carriers": "holes"}, "method": {"name": "Boltzmann equation at a constant relaxation time, on HSE06's bands with spin–orbit coupling, as our own script fitted them to its levels and r²SCAN's", "program": "The DFT code and BoltzTraP2 26.3.1", "known_error": "In our tests on five undoped semimetals at 300 K, it had the wrong sign in two, and missed the measured coefficients by 8 to 79 μV/K, while it gave another, Fe₂VAl, a false gap of about 1 eV. In later tests with the DFT code on ScAs and WSi₂, whose bands overlap by over 1 eV, it had the right signs, and missed their small coefficients by up to 7 μV/K. In our tests on 16 doped crystals with gaps under 1 eV in r²SCAN, it missed 66 measured coefficients by 20 μV/K in the median, and nine in ten by under 70."}, "notes": ["BoltzTraP2 interpolated the bands from 409 k-points that symmetry leaves distinct, and misses further points near the edges by about 1 meV.", "The undoped values hang on the gap, and the coefficient above all on the assumption that electrons and holes have the same relaxation time. At 300 K they hold only for a perfect crystal, since a real one's defects can outnumber so few carriers.", "Each mass is that of one parabolic band with as many holes and the same conductivity or Seebeck coefficient. Those are of the holes alone, and count the undoped crystal's own among them.", "The values without an axis are for grains of all orientations side by side. In so low a symmetry the axes are the conductivity's principal ones, which are found anew at each doping and temperature.", "While one sign of carrier conducts, the coefficient depends on how the relaxation time changes with energy, and not on its length. The second set of values has scattering in proportion to the density of states, which in doped crystals missed measurements by more, nearly always falling short, and sometimes had the wrong sign.", "Doping only moves the Fermi level in the static crystal's bands, which is crude at 10²¹ per cm³. Phonon drag and polarons are left out, and whether the crystal can be so doped or so heated isn't calculated.", "The remaining notes are on the crystal's structure and ground state.", "r²SCAN+rVV10 puts Cu's and Ag's filled d levels too high, so such a compound's gap is typically 0.6 to 1.1 eV too narrow, and can close."], "caution": "Some of these results are doubtful; see the notes after them.", "values": {"net_doping_per_cm3": [1e+18, 1e+19, 1e+20, 1e+21], "seebeck_coefficient_microvolt_per_K": {"300 K": [430, 244, 100, 39], "600 K": [340, 361, 194, 81], "900 K": [-117, 320, 258, 117]}, "seebeck_coefficient_with_scattering_by_density_of_states_microvolt_per_K": {"300 K": [305, 145, 38, 1], "600 K": [-306, 201, 102, 17], "900 K": [-218, -190, 127, 36]}, "seebeck_coefficient_by_axis_microvolt_per_K": {"best conducting": {"300 K": [428, 241, 100, 42], "600 K": [363, 360, 194, 85], "900 K": [-104, 331, 260, 120]}, "second": {"300 K": [435, 248, 97, 33], "600 K": [354, 356, 187, 71], "900 K": [-92, 326, 247, 105]}, "third": {"300 K": [425, 246, 108, 42], "600 K": [275, 370, 204, 86], "900 K": [-163, 291, 270, 127]}}, "conductivity_over_relaxation_time_1e18_per_ohm_m_s": {"300 K": [0.055, 0.52, 4.5, 41], "600 K": [0.06, 0.46, 4.4, 39], "900 K": [0.38, 0.51, 4.2, 37]}, "conductivity_over_relaxation_time_by_axis_1e18_per_ohm_m_s": {"best conducting": {"300 K": [0.07, 0.66, 5.5, 52], "600 K": [0.073, 0.58, 5.4, 50], "900 K": [0.44, 0.63, 5.2, 47]}, "second": {"300 K": [0.06, 0.58, 5.1, 41], "600 K": [0.066, 0.52, 4.8, 38], "900 K": [0.37, 0.54, 4.4, 35]}, "third": {"300 K": [0.034, 0.31, 2.8, 30], "600 K": [0.042, 0.3, 2.9, 29], "900 K": [0.32, 0.36, 2.9, 27]}}, "undoped_seebeck_coefficient_microvolt_per_K": {"300 K": -492, "600 K": -259, "900 K": -183}, "undoped_seebeck_coefficient_with_scattering_by_density_of_states_microvolt_per_K": {"300 K": -630, "600 K": -302, "900 K": -202}, "undoped_seebeck_coefficient_by_axis_microvolt_per_K": {"best conducting": {"300 K": -487, "600 K": -243, "900 K": -176}, "second": {"300 K": -448, "600 K": -235, "900 K": -168}, "third": {"300 K": -555, "600 K": -307, "900 K": -208}}, "undoped_conductivity_over_relaxation_time_1e18_per_ohm_m_s": {"300 K": 0.00059, "600 K": 0.066, "900 K": 0.43}, "undoped_conductivity_over_relaxation_time_by_axis_1e18_per_ohm_m_s": {"best conducting": {"300 K": 0.00068, "600 K": 0.072, "900 K": 0.5}, "second": {"300 K": 0.00061, "600 K": 0.068, "900 K": 0.42}, "third": {"300 K": 0.00047, "600 K": 0.057, "900 K": 0.38}}, "undoped_carriers_of_each_sign_per_cm3": {"300 K": 1300000000000000.0, "600 K": 2.1e+17, "900 K": 1.8e+18}, "fermi_level_below_the_valence_band_top_eV": {"300 K": [-0.06, 0.01, 0.11, 0.36], "600 K": [-0.18, -0.06, 0.08, 0.34], "900 K": [-0.28, -0.16, 0.03, 0.31]}, "conductivity_mass_in_electron_masses": {"300 K": [0.52, 0.54, 0.63, 0.69], "600 K": [0.6, 0.61, 0.65, 0.72], "900 K": [0.66, 0.66, 0.68, 0.77]}, "seebeck_mass_in_electron_masses": {"300 K": [0.61, 0.65, 0.78, 1.3], "600 K": [0.83, 0.84, 0.98, 1.4], "900 K": [1.0, 1.1, 1.1, 1.4]}, "highest_power_factor_over_relaxation_time_1e10_W_per_m_K2_s": {"300 K": 7.9, "600 K": 25, "900 K": 50}, "doping_at_that_power_factor_per_cm3": {"300 K": 4e+20, "600 K": 7e+20, "900 K": 1e+21}, "seebeck_coefficient_at_that_power_factor_microvolt_per_K": {"300 K": 68, "600 K": 96, "900 K": 117}, "with_a_coefficient_of_at_least_100_microvolt_per_K": {"highest_power_factor_over_relaxation_time_1e10_W_per_m_K2_s": {"300 K": 4.5, "600 K": 25}, "doping_at_that_power_factor_per_cm3": {"300 K": 1e+20, "600 K": 6e+20}, "seebeck_coefficient_at_that_power_factor_microvolt_per_K": {"300 K": 100, "600 K": 101}}, "gap_of_these_bands_eV": 0.38}, "structure": {"cell": {"a": 8.31, "b": 8.282, "c": 6.941, "beta": 126.05}, "sites": [["Cu", "4b", 0, 0.236, 0], ["Hg", "2a", 0.49, 0, 0.483], ["Ge", "2a", 0.9752, 0, 0.4796], ["Te", "2a", 0.3611, 0, 0.7716], ["Se", "2a", 0.8885, 0, 0.7549], ["Se", "4b", 0.3536, 0.2706, 0.2137]], "relaxed_in": "r²SCAN+rVV10", "starting_structure": "a calculated one from the Open Quantum Materials Database"}, "ground_state": {"method": "r²SCAN+rVV10", "program": "dft", "energy_above_hull_meV_per_atom": 25, "magnetic_order": "none"}, "notes_on_the_results": {"notes": ["The bands are r²SCAN's, corrected by a fit to HSE06's own levels at 62 k-points. Near the edges the fit misses a point that is left out of it by about 25 meV, on average.", "The bands have a gap of 0.38 eV, against an overlap of 0.06 eV in r²SCAN with spin–orbit coupling. HSE06 was made self-consistent on a thin k-mesh, which can widen a narrow gap by about 0.05 eV.", "Within 0.3 eV of their top, the valence bands have maxima at a point near k = (0.04, 0.01, −0.03) (2 valleys, with one spin) and at a point near k = (0.06, 0, −0.04) (2 valleys, with one spin, 0.01 eV lower). Here k is in the reciprocal axes of the conventional cell. Near the valence band's top the fit misses one of HSE06's own levels by 69 meV, so a valley there may be only the fit's, and the holes' masses and coefficients may be well off. Valleys with a barrier of under 15 meV between them count as one. Where the coupling parts the spins, a valley that is named for a point may lie beside it.", "If the real crystal has a gap, even HSE06 may leave it too narrow or closed, since the structure was relaxed without one, which can move the bonds that set it.", "The undoped crystal's own electrons and holes change the coefficient by 10 μV/K or more up to 10¹⁸ per cm³ at 600 K and up to 10¹⁹ at 900 K, and the second set's often at heavier doping and lower temperature too. Those values, of which some even have their sign reversed, hang on the gap, and on giving electrons and holes the same relaxation time.", "The highest power factor is sought among the dopings of 10¹⁷ to 10²¹ per cm³ that give the coefficient the carriers' own sign, and leave the Fermi level within 0.5 eV of the gap. At 900 K it is still rising at one of those limits. At 300 and 600 K its coefficient is under 100 μV/K in size, so the carriers' own conduction of heat would leave a poor thermoelectric."]}, "run_times": {"this_property": ["r²SCAN single point (8 atoms, 60 k-points): 14 s on 4 vCPUs (AMD EPYC).", "r²SCAN single point (8 atoms, 420 k-points): 17 s on 16 vCPUs (AMD EPYC).", "r²SCAN single point with band energies, 2 runs (8 atoms, 245 k-points): 28 s (bands at 294 k-points) and 62 s (bands at 1,052 k-points) on 16 vCPUs (AMD EPYC).", "r²SCAN single point with band energies, 2 runs (8 atoms, 245 k-points): 32 s (bands at 9 k-points) and 44 s (bands at 11 k-points) on 4 vCPUs (AMD EPYC).", "r²SCAN+SOC single point with band energies, 10 runs (8 atoms, 245 k-points): from 43 s (bands at 8 k-points) to 81 s (bands at 86 k-points) on 16 vCPUs (AMD EPYC), summing to 11 min.", "Gaussian-process model of a hybrid's correction to the bands, 5 runs: 2 to 4 s each on 4 vCPUs (Intel Xeon), summing to 14 s.", "HSE06+SOC single point with band energies, 4 runs (8 atoms, 16 k-points, light settings): from 2.9 min (bands at 12 k-points) to 3.8 min (bands at 18 k-points) on 16 vCPUs (AMD EPYC), summing to 13 min.", "BoltzTraP2, band interpolation and Boltzmann transport (8 atoms, 8 bands, 409 irreducible k-points): 16 s on 4 vCPUs (Intel Xeon).", "BoltzTraP2, band interpolation and search for valleys (8 atoms, 8 bands, 409 irreducible k-points): 16 s on 4 vCPUs (Intel Xeon).", "Together these used 7.0 vCPU-hours."]}}